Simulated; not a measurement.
{"fragment": "NiCl", "formula": "NiCl", "covered_by": "CH3*, 7 in the cell, or 7.5 a nm²", "face": "NiAl(110)", "about": "Part of a network of reactions for the thermal atomic layer deposition of NiAl on itself. The slab was cut from the crystal at rev-vdW-DF2's lattice (a = 2.881 Å), and is 6.2 Å thick, with its lowest 50% of atoms held and Al and Ni outermost. In rev-vdW-DF2 it had the lowest surface energy of 8 endings of 5 low-index faces that aren't polar, each in its smallest cell, at chemical potentials midway between those of the film's equilibria with its two neighbouring solids. In rev-vdW-DF2's tests of this slab with Cl, CO and an adatom, a finer k-mesh than the energies' moved an energy of adsorption by up to 0.02 eV (1.2%), a wider cell (where the site was the same) by 0.01 eV (1.1%), and more held layers by 0.04 eV (2.9%), where the percentages are of those energies' mean size.", "method": "Plane-wave PAW DFT in our DFT code. rev-vdW-DF2 made the structures and vibrations, from starts that learned potentials proposed, and r²SCAN+rVV10, optB88-vdW and RPBE are single points on those structures. optB88-vdW is close kin to rev-vdW-DF2, so their agreement shows little. RPBE has no dispersion, so it binds large fragments too weakly, to the slab and to each other. A star marks what is adsorbed. Energies are electronic, with no zero-point energy unless they say so. PET-MAD ran with D3 dispersion. The slab is Al32Ni32, with its lowest 32 atoms held, in a cell of 0.94 nm² by 22.5 Å, with a dipole correction. Its k-mesh is 2×2 shifted for structures and 3×3 for energies, which are extrapolated from a Gaussian smearing of 0.2 eV. Each energy had a search for lower electronic states. rev-vdW-DF2's also tested for a magnet, and the other methods have spin only where it found one. In a bond or a structure the slab's atoms are marked (s) and the layer's (l), and z is from the slab's highest atom under the layer alone. Atoms count as bonded within 1.22 times the sum of their covalent radii plus 0.1 Å, and hollows of different stacking aren't told apart. Wavenumbers are with the slab held still, so by the reduced mass the stretch of a bond to one of its atoms is too low, by up to about half where that atom is much the lighter. The layer is held still too, so the stretch of a heavy atom's bond to one of its light atoms can be several times too low. The layer's copies are spectators, and whatever the equation names is added to them. Every structure has that same count, which stay whole on the slab but are arranged anew, and its energy is taken against the layer alone, as its own search arranged it, which needn't be the lowest way. What is added can squeeze the spectators into the rest of a small cell, which can cost more than on a wide face at this coverage. Only a metal atom that is added, bare or in a complex, may bond to spectators, and not if one of its ligands is their like. Any other bond to one counts as another species, and so as another step. Whether such a layer would form, or last at a process's temperature, isn't tested here.", "the_layer_alone_in_rev-vdW-DF2": {"copies_by_their_bonds": {"C to 1 Al and 2 Ni": 4, "C to 1 Al": 3}}, "known_errors": ["Against 9 binding energies of H, O and small molecules on Ru, Rh and Ir, derived from measurements, the mean absolute error was 0.33 eV (29% of the mean size) in rev-vdW-DF2, 0.49 (43%) in r²SCAN+rVV10, 0.33 (29%) in optB88-vdW and 0.29 (25%) in RPBE. In rev-vdW-DF2, all of them were too strong. RPBE's error is mostly that of NH₃ and two alkanes, which it binds too weakly or not at all. In rev-vdW-DF2, 7 differences between them of over 0.2 eV (0.61 on average) were 25% off, and 100% had the right sign. So rev-vdW-DF2 missed our pass mark (0.2 eV and 25%, with differences under 50% off and 85% right in sign). Trends between faces are barely tested. No measured case had a halogen, a precursor or a large ligand, or was on Mo or a compound.", "In all 26 whole reactions that were checked against tabulated enthalpies (of metal halides, carbonyls and RuO₄), all four methods put the way from the gaseous precursor to the film too far uphill, by a mean 1.6 to 1.9 eV a molecule (47% to 57% of the mean size). Their spread doesn't show this error, and how it's shared among the steps is unknown.", "That check is of clean faces. Among spectators only two values were checked, water's binding among O on Ru and CO's barrier to burning among O on Rh (with 0.44 of a layer, against the measured 0.5), and the mean absolute error was 0.18 eV (20% of the mean size) in rev-vdW-DF2, 0.33 (37%) in r²SCAN+rVV10, 0.18 (21%) in optB88-vdW and 0.27 (30%) in RPBE. These are too few for a pass.", "A lower arrangement may exist. A fragment that is no step's reactant has seldom had such a start.", "Of 161 random states and tops on covered faces, a search twice as long from another seed found one lower by over 0.1 eV for 29 (18%), by 1.12 eV at most, and only a higher one for 25. It found one for 1 of the 2 that had none.", "In 14 random cases with no spin in the narrower cells, VASP's r²SCAN+rVV10 gave the saddles' heights over their two ends within 0.008 eV of this program's on average (1.0% of their mean size), and 0.04 eV at worst."], "search": "The learned potential PET-MAD relaxed 72 starts, and then 32 changes to the lowest. Some were set aside, as a spectator rose out of contact with the slab (3 starts); it broke up (1 start). Another learned potential relaxed the lowest again. DFT relaxed 5 of the proposed structures.", "reaction": "Ni(solid) + HCl(g) → NiCl* + 0.5 H2(g)", "its_energy_eV": {"covered": {"rev-vdW-DF2": -0.53, "r²SCAN+rVV10": -0.55, "optB88-vdW": -0.57, "RPBE": 0.11, "range": "0.68 eV, 155% of their mean size (0.04 eV without RPBE)", "signs": "differ, but only by RPBE's"}, "clean": {"rev-vdW-DF2": -0.48, "r²SCAN+rVV10": -0.39, "optB88-vdW": -0.59, "RPBE": -0.21}}, "rise_from_the_clean_face_eV": {"rev-vdW-DF2": -0.05, "r²SCAN+rVV10": -0.16, "optB88-vdW": 0.02, "RPBE": 0.33, "range": "0.49 eV, 350% of their mean size (0.18 eV without RPBE)", "signs": "differ, but only by RPBE's"}, "in_rev-vdW-DF2": {"bonded": "Ni to 2 Al and 1 Ni; Cl to 1 Ni; Ni to a spectator's C", "bonded_on_the_clean_face": "Ni to 2 Al and 2 Ni; Cl to 1 Al", "bonds_to_the_slab_Å": {"Ni1–Al(s)": [2.4, 2.41], "Ni1–Ni(s)": [2.43], "Cl2–Ni(s)": [2.46]}, "own_bonds_Å": {"Ni1–Cl2": 2.14}, "bader_charge_e": -0.74, "bader_charges_e": {"Ni1": -0.2, "Cl2": -0.54}, "work_function_eV": {"the_layer_alone": 4.27, "with_it": 4.25}, "wavenumbers_cm-1": "108 135 154 166 232 348", "to_the_nearest_spectators_Å": ["Ni1–C(l) 1.92", "Cl2–H(l) 2.50", "Cl2–H(l) 2.69"], "structure_Å": "Ni1 0.00 0.00 1.58; Cl2 0.20 2.10 1.94; Al(s) -0.20 -1.71 -0.09; Al(s) 1.37 0.61 -0.31; Ni(s) -1.14 0.61 -0.48; Ni(s) 0.57 2.94 -0.35; C(l) -0.22 -1.72 2.39; H(l) -0.40 4.47 2.49; H(l) -2.23 3.24 1.88"}, "doubts": ["Some of these results are doubtful; see the notes after them."], "notes_on_the_results": {"doubts": ["In rev-vdW-DF2 1 of 5 starts of NiCl* didn't stay as they were. The lowest of those bonded to a spectator, or changed or pushed off one, 0.01 eV below the given state, which may be short-lived."]}, "run_times": ["a search for a fragment's layers with the learned potential PET-MAD (128 atoms): 3,520 s on 16 vCPUs (AMD EPYC).", "anneals by molecular dynamics, and relaxations with a learned potential, and not DFT (92 atoms): 120 s on one shared H100.", "relaxations with a learned potential, and not DFT, 2 runs (92 to 94 atoms): 1 to 2 s each on one shared H100.", "rev-vdW-DF2 relaxation of a slab in our DFT code, 10 runs (92 to 94 atoms): 35 to 290 s each on 16 vCPUs (AMD EPYC, Intel Xeon).", "rev-vdW-DF2 single point on a slab in our DFT code, with a search for lower electronic states, 6 runs (92 to 94 atoms): 15 to 407 s each on 16 vCPUs (AMD EPYC, Intel Xeon).", "a search for a fragment's poses with the learned potential PET-MAD (66 atoms): 94 s on 16 vCPUs (AMD EPYC).", "a search for a fragment's poses among spectators with the learned potential PET-MAD (94 atoms): 371 s on 16 vCPUs (AMD EPYC).", "r²SCAN+rVV10 single point on a slab in our DFT code, with a search for lower electronic states, 3 runs (92 to 94 atoms): 88 to 120 s each on 16 vCPUs (AMD EPYC, Intel Xeon).", "optB88-vdW single point on a slab in our DFT code, with a search for lower electronic states, 3 runs (92 to 94 atoms): 28 to 91 s each on 16 vCPUs (AMD EPYC, Intel Xeon).", "RPBE single point on a slab in our DFT code, with a search for lower electronic states, 3 runs (92 to 94 atoms): 21 to 48 s each on 16 vCPUs (AMD EPYC, Intel Xeon).", "rev-vdW-DF2 force constants of an adsorbate by finite differences in our DFT code (94 atoms): 124 s on 16 vCPUs (AMD EPYC)."]}